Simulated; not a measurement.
{"conductor": "TaAs (TaAs type)", "space_group": "I4_1md (109)", "shape": "a free-standing wire along [110]", "atoms_in_the_bare_cut's_repeat": "Ta2As2", "nominal_diameter_nm_at_r²SCAN's_lattice": 0.43, "series": ["The wires of TaAs (TaAs type) along [110]"], "about": "The ballistic conductance counts the channels that are open along the current, with the atoms at rest. It's the most that this perfect periodic structure could pass, with ideal contacts, and isn't a resistivity: a real line conducts far less once it's longer than a mean free path, and roughness can scatter its surface's states most.", "method": "Plane-wave PAW DFT in VASP, in r²SCAN, PBEsol and RPBE, at 450 eV, with the datasets As and Ta_pv, about 11 Å of vacuum and no dipole correction. The structure is r²SCAN's, and in PBEsol and RPBE it's scaled evenly to that method's own bulk volume, without being relaxed again. The self-consistent run, which gives the work function, has a Gaussian smearing of 0.06 eV, and k-points that span 60 Å or more. In its fixed potential we took the bands and their slopes at 77 k-points in r²SCAN, on a mesh that is 6 times as fine near the Fermi level. Our own script then continued each level linearly across its cell of that mesh, found the chemical potential at 300 K, and averaged the number of open channels over the electrons' energies. The bulk's values are calculated likewise, along the same direction, with our tests' finer mesh and shorter step, which may still leave them a few per cent too high. The nominal diameter and cross-section are those of a cylinder that holds the conductor's atoms at the bulk's mean volume for an atom. The excess energy is at 0 K, over as much of the bulk crystal as its atoms make. 1 fΩ m² is 10⁻¹⁵ Ω m², and one quantum is 77.5 µS.", "structure_found_by": "Of the round cuts of about this diameter through the crystal, we took the one that breaks the fewest bonds for its girth and keeps near the formula, by a count of bonds and not by DFT. It keeps r²SCAN's bulk lattice along its axis, in the shortest repeat. PBEsol relaxed all its atoms, both as cut and from a shaken start with no symmetry. The shaken one ended 0.027 eV lower, and r²SCAN then relaxed that. Longer repeats and other packings weren't searched, so it needn't be the lowest form, and a real wire might reconstruct or break up. r²SCAN's relaxation has 0.1 eV of smearing, and k-points that span 40 Å or more. With those it also tried a start with parallel moments and one with mixed signs. The cell is 0.313 eV lower with moments, so it was relaxed again with them, and the other methods start from those. Each method's final run also started from larger moments, whose state is taken, with no further relaxation, if it's over 3 meV lower. r²SCAN was also searched again with its final run's settings, from parallel and mixed moments, and the lowest settled state is taken if it's over 3 meV lower, in that method alone and with no further relaxation. Another magnetic order may be lower still.", "tests": "Our sums gave free electrons' exact conductance within 1% in one, two and three dimensions, but they can miscount at a node or a small gap, usually upwards, unless the mesh there is very fine. Several metals' bulk conductances are within about 1% of those that a second code, our DFT code, gave by another method, and CoSi's and CuAl2's within 3%. A finer mesh moved most tested bulks' by at most about 1%. In six wires, of Cu, Ru, Mo, NiAl, CoSi and NbAs, a cutoff of 600 eV, 5 Å more vacuum or denser k-points in the self-consistent run moved r²SCAN's conductance by at most 1.3%, its excess energy by 0.2% and its work function by 0.09 eV (2%). Two other settings matter more. ", "lab_check": "The conductance hasn't been checked against measurements. The work functions missed our check, on 24 clean faces of ten elements, in films of 1.5 nm or more, against Derry, Kern and Worth's recommended values (as arXiv:1902.07811 quotes them). On average r²SCAN's were 0.28 eV (5.9%) off, PBEsol's 0.20 eV (4.2%) and RPBE's 0.41 eV (8.7%), mostly too low, where our mark was 5%. Their changes between faces were 38 to 43% off, against a mark of 35%, though about 89% had the right sign.", "doubts": ["Some of these results are doubtful; see the notes after them."], "results": {"r²SCAN": {"ballistic_conductance_along": {"[110]": {"in_quanta_of_2e2_over_h": 1.52, "per_area_of_the_cross_section_per_fOhm_m2": 0.827, "the_bulk's_per_fOhm_m2": 0.0411, "over_the_bulk's": 20.1, "quanta_with_the_chemical_potential_shifted_by_eV": {"-0.2": 1.5, "-0.1": 1.5, "+0.1": 1.86, "+0.2": 2.0}, "percent_in_the_up_spin": 66, "conductivity_over_the_bulk's_if_all_states_had_one_lifetime": 38.2}}, "density_of_states_at_the_chemical_potential_per_eV_and_atom_of_the_conductor": 0.315, "the_bulk's_density_of_states": 0.0314, "work_function_eV": 4.52, "excess_energy_eV_per_atom": 1.734, "excess_energy_per_nominal_surface_J_m2": 1.7, "moments_in_the_atoms'_spheres_muB": {"least": -0.56, "most": 0.87, "sum": 0.28}}, "PBEsol": {"lengths_scaled_by": 0.994, "ballistic_conductance_along": {"[110]": {"in_quanta_of_2e2_over_h": 2.0, "per_area_of_the_cross_section_per_fOhm_m2": 1.1, "the_bulk's_per_fOhm_m2": 0.0407, "over_the_bulk's": 27.0, "quanta_with_the_chemical_potential_shifted_by_eV": {"-0.2": 1.97, "-0.1": 1.93, "+0.1": 2.0, "+0.2": 2.0}, "percent_in_the_up_spin": 50, "conductivity_over_the_bulk's_if_all_states_had_one_lifetime": 34.0}}, "density_of_states_at_the_chemical_potential_per_eV_and_atom_of_the_conductor": 0.628, "the_bulk's_density_of_states": 0.0321, "work_function_eV": 4.66, "excess_energy_eV_per_atom": 1.99, "excess_energy_per_nominal_surface_J_m2": 1.98, "moments_in_the_atoms'_spheres_muB": {"least": -0.63, "most": 0.63, "sum": 0.0}}, "RPBE": {"lengths_scaled_by": 1.0099, "ballistic_conductance_along": {"[110]": {"in_quanta_of_2e2_over_h": 1.99, "per_area_of_the_cross_section_per_fOhm_m2": 1.06, "the_bulk's_per_fOhm_m2": 0.0408, "over_the_bulk's": 25.9, "quanta_with_the_chemical_potential_shifted_by_eV": {"-0.2": 0.998, "-0.1": 1.61, "+0.1": 2.0, "+0.2": 2.0}, "percent_in_the_up_spin": 50, "conductivity_over_the_bulk's_if_all_states_had_one_lifetime": 37.2}}, "density_of_states_at_the_chemical_potential_per_eV_and_atom_of_the_conductor": 0.6, "the_bulk's_density_of_states": 0.0355, "work_function_eV": 4.47, "excess_energy_eV_per_atom": 1.5, "excess_energy_per_nominal_surface_J_m2": 1.45, "moments_in_the_atoms'_spheres_muB": {"least": -0.72, "most": 0.72, "sum": 0.0}}, "PBEsol+SOC": {"no_result": "It's magnetic in PBEsol, and we added spin–orbit coupling only where there are no moments."}}, "agreement_on_the_conductance_per_area": {"[110]": {"range_across_methods_as_percent_of_their_mean": 27, "it_is": "above the bulk's in every method"}}, "inside_the_wire": {"about": "In r²SCAN. The shares of the conductance along [110] weigh each state by its projections on the atoms' spheres, which favour d orbitals.", "a_bond_joins_atoms_of_the_ideal_cut_within_A": 3.13, "percent_of_the_bulk's_bonds_lost": 50, "mean_change_in_a_bond's_length_percent": -3.4, "widest_distance_across_between_nuclei_A": 3.2, "percent_of_atoms_that_lost_a_bond": 100, "percent_of_the_conductance_on_those": 100}, "structure_in_r²SCAN": {"repeat_A": [[4.8713, 0.0, 0.0]], "currents'_directions": {"[110]": [1.0, 0.0, 0.0]}, "atoms_A": [["Ta", 3.681, 4.274, 5.719], ["Ta", 1.241, 2.557, 5.706], ["As", 1.246, 5.015, 6.026], ["As", 3.677, 1.802, 5.877]], "their_moments_muB": [-0.59, 0.85, -0.02, -0.01]}, "notes_on_the_results": {"doubts": ["It has moments in r²SCAN, unlike the bulk in these runs. r²SCAN tends to overestimate a metal's moments, so they may be too large or spurious."]}, "run_times": ["r²SCAN relaxation of a bulk crystal, in VASP, 2 runs (4 atoms): 40 to 210 s each on 16 vCPUs (AMD EPYC, Intel Xeon).", "r²SCAN bands of a bulk crystal, in VASP (4 atoms): 4,502 s on 32 vCPUs (Intel Xeon).", "PBEsol relaxation of a bulk crystal, in VASP, 2 runs (4 atoms): 20 to 116 s each on 16 vCPUs (AMD EPYC).", "PBEsol bands of a bulk crystal, in VASP (4 atoms): 2,964 s on 32 vCPUs (AMD EPYC).", "RPBE relaxation of a bulk crystal, in VASP, 2 runs (4 atoms): 23 to 119 s each on 16 vCPUs (AMD EPYC).", "RPBE bands of a bulk crystal, in VASP (4 atoms): 3,345 s on 32 vCPUs (AMD EPYC).", "PBEsol bands with spin–orbit coupling of a bulk crystal, in VASP (4 atoms): 20,873 s on 32 vCPUs (Intel Xeon).", "PBEsol relaxation of a wire, in VASP, 2 runs (4 atoms): 50 to 53 s each on 16 vCPUs (AMD EPYC, Intel Xeon).", "r²SCAN relaxation of a wire, in VASP, 2 runs (4 atoms): 78 to 260 s each on 16 vCPUs (AMD EPYC, Intel Xeon).", "r²SCAN single point of a wire, in VASP, 5 runs (4 atoms): 80 to 140 s each on 16 vCPUs (AMD EPYC, Intel Xeon).", "r²SCAN relaxation of a wire, in VASP, which ended unfinished (4 atoms): 731 s on 16 vCPUs (AMD EPYC).", "r²SCAN bands of a wire, in VASP (4 atoms): 412 s on 16 vCPUs (AMD EPYC).", "r²SCAN single point of a bulk crystal, in VASP (4 atoms): 190 s on 16 vCPUs (AMD EPYC).", "PBEsol bands of a wire, in VASP (4 atoms): 246 s on 16 vCPUs (AMD EPYC).", "PBEsol single point of a wire, in VASP (4 atoms): 39 s on 16 vCPUs (AMD EPYC).", "PBEsol single point of a bulk crystal, in VASP (4 atoms): 73 s on 16 vCPUs (Intel Xeon).", "RPBE bands of a wire, in VASP (4 atoms): 278 s on 16 vCPUs (AMD EPYC).", "RPBE single point of a wire, in VASP (4 atoms): 34 s on 16 vCPUs (AMD EPYC).", "RPBE single point of a bulk crystal, in VASP (4 atoms): 85 s on 16 vCPUs (AMD EPYC)."]}